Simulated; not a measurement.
{"formula": "IrCuAg", "space_group": "P4/nmm", "property": "orbital make-up of the electronic states", "method": {"name": "r²SCAN, with Löwdin's projections of the states", "program": "our DFT code", "known_error": "In our tests on 61 crystals, our DFT code and VASP agreed within 0.05 eV on a centre and 1 point on a share nine times in ten, but another choice of orbitals often changes a share by 10 to 60% of itself, and typically moves a centre by 0.1 eV, or by 0.3 for an early metal's d and 0.7 for a metal's p."}, "notes": ["Our DFT code projects the states on free atoms' orbitals, made orthogonal by Löwdin's method, and our own script averages over energy, so counts and shares are approximate.", "A shell's centre is the mean energy of the middle 80% of its filled states, over all its element's atoms, and its marks are the means around their 10% and 90% points. Its count includes its share of the bonds, so a formally empty shell has one too.", "Energies are from the Fermi level, and states are counted down to −12 eV. A shell may have gaps between its marks, so its centre is a mean and needn't be a level. Weight in a distant band can pull a mark far out, and the centre too.", "Densities of states are of both spins, and are converged to about 5%, except beside narrow peaks and in dips. Those at the Fermi level are averaged over about 0.1 eV, so beside a steep edge they take in its tail.", "The rest of the states lies in shells that aren't named, such as most elements' outer s, or in no orbital, as between the atoms. Most metals' empty p shells aren't projected on, so their neighbours' counts and shares take in part of that weight.", "These states are calculated without spin–orbit coupling, which would split Ir 5d."], "values": {"filled_shells": {"Ir 5d": {"electrons_per_atom": 7.9, "centre_eV": -3.72, "lower_mark_eV": -6.6, "upper_mark_eV": -0.9}, "Cu 3d": {"electrons_per_atom": 9.7, "centre_eV": -2.68, "lower_mark_eV": -4.3, "upper_mark_eV": -1.5}, "Ag 4d": {"electrons_per_atom": 9.9, "centre_eV": -4.99, "lower_mark_eV": -6.4, "upper_mark_eV": -3.3}}, "states_at_the_fermi_level_per_eV_per_atom": 0.37, "mean_states_per_eV_per_atom_in_ranges_from_the_fermi_level": {"−1.5 to 0 eV": 0.69, "−0.3 to 0 eV": 0.42, "0 to 0.3 eV": 0.48, "0 to 1.5 eV": 0.48}, "shares_at_the_fermi_level_percent": {"Ir 5d": 59, "Cu 3d": 12, "Ag 4d": 3, "the rest": 26}, "states_at_the_fermi_level_per_eV_per_atom_of_its_element": {"Ir 5d": 0.66, "Cu 3d": 0.14, "Ag 4d": 0.031}}, "structure": {"origin_choice": 2, "cell": {"a": 2.748, "c": 11.389}, "sites": [["Ir", "2c", 0.25, 0.25, 0.0783], ["Cu", "2c", 0.25, 0.25, 0.7641], ["Ag", "2c", 0.25, 0.25, 0.4034]], "relaxed_in": "r²SCAN", "starting_structure": "a calculated one from the Alexandria database"}, "ground_state": {"method": "r²SCAN", "program": "our DFT code", "energy_above_hull_meV_per_atom": 77, "magnetic_order": "none"}, "notes_on_the_results": {"notes": ["Within 1.5 eV of the Fermi level the density of states, per eV and atom and averaged over about 0.1 eV, is highest (1.02) at −1.45 eV. Within 1.5 eV of the Fermi level it is lowest (0.25) at the upper end of that range."]}, "run_times": {"this_property": ["Our DFT code, r²SCAN single point with density of states (6 atoms, 507 k-points, 3,456-point k-mesh for the density of states): 58 s on 4 vCPUs (Intel Xeon)."]}}